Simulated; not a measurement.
{"formula": "TiRu5Ga4", "space_group": "P4/mmm", "property": "magnetic moments under pressure", "method": {"name": "r²SCAN, from cells of slightly less and more volume with the shape and atoms relaxed, at 0 K", "program": "dft", "known_error": "In our tests of r²SCAN on three strongly magnetic metals, the net moment's fall with pressure was within 12% of the measured one in two of them, but three times too small in YFe₂, and in 29 crystals whose d ln m/d ln V was 1 or more, another meta-GGA found no magnetic order in half, and typically differed by a factor of two in the rest."}, "caution": "The crystal's structure or ground state is in some doubt; see the notes after the results.", "structure": {"cell": {"a": 3.026, "c": 14.93}, "sites": [["Ti", "1a", 0, 0, 0], ["Ru", "1d", 0.5, 0.5, 0.5], ["Ru", "2h", 0.5, 0.5, 0.1015], ["Ru", "2h", 0.5, 0.5, 0.3002], ["Ga", "2g", 0, 0, 0.2011], ["Ga", "2g", 0, 0, 0.3999]], "relaxed_in": "r²SCAN", "starting_structure": "a calculated one from the Alexandria database"}, "values": {"log_moment_slope_with_log_volume": 18.0, "hydrostatic_bulk_modulus_GPa": 226}, "ground_state": {"method": "r²SCAN", "program": "dft", "energy_above_hull_meV_per_atom": 40, "magnetic_order": "ferromagnetic", "kind_of_order_is_decided_in_this_method": false}, "notes_on_the_results": {"notes": ["With 2% less and more volume (steps of 0.02 in ln V), and the shape and atoms relaxed, in the same magnetic order, the pressure changes by +4.72 and −4.30 GPa, which is a bulk modulus of 226 GPa. Each 1% of volume changes a by 0.33% and c by 0.33%.", "The integral of the spin density's size, which is 0.06 μB per atom, changes by −42.22% when squeezed and by +29.58% when stretched, so d ln m/d ln V is 17.95. The net moment changes by −0.202 and +0.140 μB per formula unit.", "The remaining notes are on the crystal's structure and ground state.", "The magnetic order is undecided, since the lowest states are too close to rank with confidence. DFT often gives a metal weak moments that the real one lacks, so this one's may not be real."]}, "run_times": {"this_property": ["r²SCAN relaxation in a fixed cell, 5 runs (10 atoms, 676 k-points, spin-polarised): from 23 s (4 steps) to 36 s (3 steps) on 16 vCPUs (AMD EPYC), summing to 2.3 min."]}}